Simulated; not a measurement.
{"formula": "B6P", "space_group": "R-3m", "property": "surface energy and band edges", "of": {"face": "(0 1 -1 2)", "termination": "B, with 2 B at 0.11 Å beneath it as cut"}, "method": {"name": "r²SCAN on a slab, with HSE06 for the band edges that are marked so", "program": "dft", "known_error": "In our tests on ten faces, ionisation energies were on average 0.4 eV off in HSE06 and 0.8 in r²SCAN, and up to 1.1 and 1.7 too low (MgO), and seven faces' affinities 0.3 and 0.4 eV off on average, and up to 0.9 and 1.2; the surface energy is untested."}, "notes": ["The band edges are the crystal's own, and leave out the face's states in the gap.", "The cut breaks 6.4 B–B (1.74 Å) and 6.4 B–P (1.91 Å) bonds per nm², for the two new faces together.", "The slab is bare and stoichiometric. A learned potential (PET-OMat) chose its cut and starting positions, from which r²SCAN relaxed it, with its middle held. A reconstruction may have been missed.", "The remaining notes are on the crystal's structure and ground state.", "The gap in r²SCAN is typically 20 to 30% too narrow, by our tests."], "structure": {"cell": {"a": 5.98, "c": 11.829}, "sites": [["B", "18h", 0.1046, 0.8954, 0.3826], ["B", "18h", 0.1555, 0.8445, 0.5284], ["P", "6c", 0, 0, 0.0949]], "relaxed_in": "r²SCAN", "starting_structure": "a calculated one from the Materials Project", "slab": {"atoms": 70, "thickness_A": 19.5, "surface_cell": {"a": 5.24, "b": 5.98, "gamma": 90.0}}}, "values": {"surface_energy_J_per_m2": 2.71, "ionisation_energy_eV": 6.22, "electron_affinity_eV": 3.54, "ionisation_energy_hse06_eV": 6.44, "electron_affinity_hse06_eV": 3.22, "gap_at_face_eV": 2.22, "filled_surface_states_above_valence_top_eV": 0.45, "tensile_surface_stress_averaged_over_directions_N_per_m": -0.8, "outer_atoms_move_out_from_slab_middle_A": {"B": -0.14}}, "ground_state": {"method": "r²SCAN", "program": "dft", "energy_above_hull_meV_per_atom": 0, "magnetic_order": "none"}, "run_times": {"this_property": ["The learned potential PET-OMat, first guess at the structure, which DFT may not use (14 atoms): 8 s on 4 vCPUs (AMD EPYC).", "The learned potential PET-OMat, screening and relaxations of candidate slabs, 3 runs (at most 128 atoms): from 78 s (1 face) to 3.9 min (12 faces) on 16 vCPUs, summing to 6.8 min.", "r²SCAN relaxation in a fixed cell, 6 runs (cell with vacuum): from 9 s (42 atoms, 9 k-points, 6 steps) to 46 s (140 atoms, 6 k-points, 5 steps) on 16 vCPUs (AMD EPYC), summing to 2.0 min.", "r²SCAN single point, 9 runs: from 8 s (42 atoms, 16 k-points, cell with vacuum) to 3.3 min (140 atoms, 60 k-points, cell with vacuum) on 16 vCPUs (AMD EPYC), summing to 6.4 min.", "r²SCAN single point, 7 runs: from 7 s (14 atoms, 112 k-points) to 18 s (42 atoms, 16 k-points, cell with vacuum) on 4 vCPUs (AMD EPYC), summing to 77 s.", "r²SCAN single point with band energies, 3 runs (cell with vacuum): from 15 s (70 atoms, 16 k-points, bands at 12 k-points) to 1.8 min (140 atoms, 12 k-points, bands at 22 k-points) on 16 vCPUs (AMD EPYC), summing to 2.5 min.", "r²SCAN single point with band energies, 2 runs (14 atoms, bands at 1 k-point): 5 s (80 k-points) and 5 s (4×4×4 k-mesh) on 4 vCPUs (AMD EPYC).", "HSE06 single point with band energies (14 atoms, 80 k-points, bands at 4 k-points): 16 s on 16 vCPUs (Intel Xeon).", "HSE06 single point, 3 runs (cell with vacuum): from 66 s (42 atoms, 9 k-points) to 12 min (84 atoms, 6 k-points) on 16 vCPUs (AMD EPYC), summing to 14 min.", "Together these used 8.8 vCPU-hours.", "These runs were for 4 cuts of its faces together."]}}